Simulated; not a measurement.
{"formula": "Rb2KIrCl6", "space_group": "P-3m1", "property": "band gap", "method": {"name": "HSE06, without phonons or spin–orbit coupling, but for the values that name the coupling", "program": "dft", "known_error": "We have no test on such crystals, and in our tests on nine compounds of Pd, Pt or Ir without moments, none an oxide, fluoride or chloride, HSE06 missed the measured gap by 0.3 eV on average, either way."}, "notes": ["If this gap lies between the filled and the empty d levels of Ir, excitations within that shell can absorb light far below it.", "The change that spin–orbit coupling makes to the gap is from HSE06 made self-consistent with it."], "values": {"band_gap_eV": 3.61, "gap_type": "direct", "valence_top_at": "L", "conduction_bottom_at": "L", "least_direct_gap_eV": 3.61, "band_gap_with_spin_orbit_eV": 3.41, "least_direct_gap_with_spin_orbit_eV": 3.41}, "structure": {"cell": {"a": 6.985, "c": 7.445}, "sites": [["Rb", "2d", "1/3", "2/3", 0.346], ["K", "1a", 0, 0, 0], ["Ir", "1b", 0, 0, 0.5], ["Cl", "6i", 0.1595, 0.8405, 0.6843]], "relaxed_in": "r²SCAN+rVV10", "starting_structure": "a calculated one, made by putting other elements into a structure from the Materials Project or the Crystallography Open Database and relaxing it with the learned potential PET-OMat"}, "ground_state": {"method": "r²SCAN+rVV10", "program": "dft", "energy_above_hull_meV_per_atom": 27, "band_gap_eV": 2.4, "band_gap_with_spin_orbit_eV": 2.19, "magnetic_order": "none"}, "run_times": {"this_property": ["HSE06 single point with band energies, 2 runs (10 atoms): 7 s (18 k-points, bands at 1 k-point) and 20 s (36 k-points, bands at 3 k-points) on 16 vCPUs (AMD EPYC).", "HSE06+SOC single point with band energies (10 atoms, 18 k-points, bands at 1 k-point): 43 s on 16 vCPUs (AMD EPYC).", "Together these used 19 vCPU-minutes."]}}